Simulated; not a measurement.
{"formula": "TiGeO4", "space_group": "Cmmm", "property": "point defect", "of": {"defect": "F on O's site", "site": ["O", "4h", 0.2002, 0, 0.5]}, "method": {"name": "HSE06 supercell at one k-point, with the atoms held where r²SCAN left them after a search in PBEsol, and corrected for its size", "program": "VASP 6.6.1, with our DFT code for the band gap and the permittivities, and pydefect 0.10.1 for the correction", "known_error": "Twenty donors' levels were 0.13 eV from measured ones on average, but the eight deeper than 0.1 eV were 0.3 off and the worst 1.2."}, "notes": ["Charges from +1 to −1 were calculated, in a supercell of 78 atoms whose images lie 9.5 Å apart. There, at one mean-value k-point, away from Γ, VASP relaxed eleven defect structures with PBEsol, and then, with r²SCAN, the best at each charge that the defect held. A relaxation stops, often at its first step in the second functional, once it is predicted to gain under 4 meV more in the first or 8 meV in the second, and that gain is counted. One that runs out of steps may have up to 50 meV left. The size correction (after Kumagai and Oba) uses a static permittivity of 23 to 109 by axis. Of two sites it is on the one that is lowest at a charge of +1, by 0.15 eV in PBEsol. Its other charges were started only there, and on another site its levels may differ.", "Only the nearest neighbours are listed, so longer bonds may be left out.", "In such a compound of Ti, HSE06's gap may be too wide as well as too narrow, and the levels' depths err with it.", "The remaining notes are on the crystal's structure and ground state.", "The gap in r²SCAN is typically 20 to 30% too narrow, by our tests."], "caution": "Some of these results are doubtful; see the notes after them.", "structure": {"cell": {"a": 6.384, "b": 6.42, "c": 2.894}, "sites": [["Ti", "2a", 0, 0, 0], ["Ge", "2c", 0.5, 0, 0.5], ["O", "4h", 0.2002, 0, 0.5], ["O", "4i", 0, 0.3098, 0]], "relaxed_in": "r²SCAN", "starting_structure": "a calculated one, made by putting other elements into a structure from the Materials Project or the Crystallography Open Database and relaxing it with the learned potential PET-OMat"}, "values": {"host_band_gap_eV": 2.9, "stable_charges": [1, 0], "further_charges_may_be_stable": true, "transition_levels": [{"charges": "+1/0", "above_valence_band_eV": null, "below_conduction_band_eV": null}]}, "ground_state": {"method": "r²SCAN", "program": "our DFT code", "energy_above_hull_meV_per_atom": 15, "magnetic_order": "none"}, "notes_on_the_results": {"notes": ["VASP then ran HSE06 on two of the defect's structures and on the perfect cell, with the atoms held. Those are the states that were stable in r²SCAN or might become so, and the hybrid hasn't tested any other charge. The valence-band top is the perfect cell's highest level, moved by r²SCAN's step from its k-point to the true top, and the gap of 2.9 eV is HSE06's by our DFT code.", "A carrier is widely spread in the hybrid. In so small a cell its exchange with itself and the size correction then make its level too deep, so that isn't settled.", "As the Fermi level rises through the gap, the defect's charge goes from +1 to 0. (+1/0) isn't settled, and came out 2.89 eV above the valence-band top and 0.01 eV below the conduction-band bottom. No negative state was found to be stable in the gap (but no starting structure put a second electron into the first one's distortion).", "Counting from the valence-band top, the study from r²SCAN's energies, in the same gap, has (+1/0) at 2.75 eV. That study's energy at a charge of 0 isn't plain r²SCAN's, whose self-interaction tends to spread a carrier. The trapped electron's energy is taken from its orbital, as calculated in the same structure without that carrier.", "At a charge of +1, it has 1 Ge at 2.03 Å and 2 Ti at 2.09 Å, where O had 1 Ge at 1.91 Å and 2 Ti at 1.93 Å. At a charge of 0, with one unpaired electron and 68% of the atoms' spin on two Ti, it has 1 Ge at 2.04 Å and 2 Ti at 2.08 Å, where O had 1 Ge at 1.91 Å and 2 Ti at 1.93 Å.", "At a charge of 0 a carrier has a wide orbital, which in so small a cell gains up to 0.17 eV too much by exchange with itself, so it may be bound that much less.", "At a charge of −1 the extra electrons spread widely from each of the search's usual starting structures that settled in PBEsol, whose conduction band lies too low. So four distorted starting structures were relaxed again at a k-point where that band lies 0.31 eV higher. None gave a settled structure with those electrons localised in the gap. A DX centre isn't ruled out."]}, "run_times": {"this_property": ["Our DFT code, r²SCAN single point (6 atoms, 144 k-points): 5 s on 4 vCPUs (Intel Xeon 6975P-C).", "Our DFT code, HSE06 single point with band energies (6 atoms, 200 k-points, bands at 1 k-point): 20 s on 16 vCPUs (Intel Xeon).", "Our DFT code, r²SCAN single point with band energies (6 atoms, 432 k-points, bands at 4 k-points): 5 s on 4 vCPUs (AMD EPYC 9R45).", "Our DFT code, r²SCAN DFPT Γ-point phonons, permittivity and Born charges with their ground state (6 atoms, 252 k-points, further k-points of its own for the field's response): 43 s on 4 vCPUs (Intel Xeon 6975P-C).", "Our DFT code, r²SCAN DFPT Γ-point phonons with their ground state (6 atoms, 1,000 k-points): 91 s on 4 vCPUs (Intel Xeon Platinum 8488C).", "pydefect, finite-size charge corrections, 14 runs: 2 to 4 s each on 4 vCPUs, summing to 38 s.", "Its runs, timed or not, include those on the perfect crystal, and the semilocal search for the defect's structures."]}}